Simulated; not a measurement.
{"formula": "Ni12In3Sb", "space_group": "P4/mmm", "property": "electric field gradients and quadrupole couplings", "method": {"name": "r²SCAN", "program": "our DFT code", "known_error": "In our tests on 74 crystals, none a known magnet or with a U, 83 quadrupole couplings lay typically 10% from the measured ones, but small ones can be far off, and in four salts with nearly degenerate d orbitals Fe's Mössbauer splittings were mostly 1.6 to 3 times too large."}, "notes": ["The gradients are for atoms at rest. Vzz is the tensor's principal value of largest size. A coupling is the size of eQVzz/h, for the isotope's tabulated quadrupole moment Q (Stone, IAEA, INDC(NDS)-0833, 2021). A site's number counts its element's sites in the structure's order.", "Spin–orbit coupling is left out, which can move the gradients at and beside In and Sb. In our tests it moved some heavy elements' by next to nothing, and Bi's in Bi₂Se₃ by over half.", "The gradients are those of the magnetic state, whose order, uneven filling of the orbitals or slight distortion can give a site a gradient or an asymmetry that the structure's symmetry forbids. Where it makes a site's atoms differ, the largest is given. An NQR line leaves out the hyperfine field of that order, which would split it."], "caution": "Some of these results are doubtful; see the notes after them.", "values": {"sites": {"Ni1": {"Vzz_1e21_V_per_m2": -0.51, "asymmetry": 0.0, "isotope": "61Ni", "quadrupole_coupling_size_MHz": 1.99, "highest_NQR_line_MHz": 0.995}, "Ni2": {"Vzz_1e21_V_per_m2": -5.19, "asymmetry": 0.0, "isotope": "61Ni", "quadrupole_coupling_size_MHz": 20.3, "highest_NQR_line_MHz": 10.2}, "Ni3": {"Vzz_1e21_V_per_m2": -1.29, "asymmetry": 0.0, "isotope": "61Ni", "quadrupole_coupling_size_MHz": 5.05, "highest_NQR_line_MHz": 2.53}, "Ni4": {"Vzz_1e21_V_per_m2": -0.48, "asymmetry": 1.0, "isotope": "61Ni", "quadrupole_coupling_size_MHz": 1.88, "highest_NQR_line_MHz": 1.08}, "Ni5": {"Vzz_1e21_V_per_m2": -3.58, "asymmetry": 0.4, "isotope": "61Ni", "quadrupole_coupling_size_MHz": 14.0, "highest_NQR_line_MHz": 7.19}, "In1": {"Vzz_1e21_V_per_m2": null}, "In2": {"Vzz_1e21_V_per_m2": 0.32, "asymmetry": 0.0, "isotope": "115In", "quadrupole_coupling_size_MHz": 6.04, "highest_NQR_line_MHz": 1.01}, "Sb": {"Vzz_1e21_V_per_m2": 1.44, "asymmetry": 0.0, "Vzz_axis": "along c", "isotope": "121Sb", "quadrupole_coupling_size_MHz": 18.9, "highest_NQR_line_MHz": 5.68}}}, "structure": {"cell": {"a": 3.692, "c": 14.795}, "sites": [["Ni", "1a", 0, 0, 0], ["Ni", "1b", 0, 0, 0.5], ["Ni", "2g", 0, 0, 0.2518], ["Ni", "4i", 0, 0.5, 0.1251], ["Ni", "4i", 0, 0.5, 0.3769], ["In", "1c", 0.5, 0.5, 0], ["In", "2h", 0.5, 0.5, 0.2499], ["Sb", "1d", 0.5, 0.5, 0.5]], "relaxed_in": "r²SCAN", "starting_structure": "a guess, made by putting other elements into a known structure and scaling its cell"}, "ground_state": {"method": "r²SCAN", "program": "our DFT code", "energy_above_hull_meV_per_atom": 57, "magnetic_order": "antiferromagnetic", "kind_of_order_is_decided_in_this_method": false}, "notes_on_the_results": {"notes": ["In 10²¹ V/m², Vzz comes out as −0.16 (asymmetry 0.00) at In1. That isn't given as a value, since it changes much with the k-points.", "By Löwdin's projections, Sb's p orbital along the axis of Vzz holds 1.17 electrons, and the two across it 1.20 each on average. These counts move charge from anions to cations, so they compare only between sites with like neighbours, and to about 0.03 electron. In our tests an imbalance of under 0.2 electron followed the gradient poorly.", "The gradient at Ni1, Ni2, Ni3, Ni4 and Ni5 is less sure than the known error says. In our repeats of gradients over 0.3 × 10²¹ V/m² that passed our other checks, our DFT code's and VASP's sizes differed by over a quarter at 17 of 48 sites of Ni and 12 of 44 of Ir, against 4% of all others.", "At Ni1, Ni2, Ni3, Ni4, Ni5 and In2, a coarser mesh of k-points may change the gradient by up to a quarter, or by 0.04 × 10²¹ V/m² where it is small.", "Where the asymmetry is near 1, Vzz's sign and axis say little.", "The remaining notes are on the crystal's structure and ground state.", "The magnetic order is undecided, since the lowest states are too close to rank with confidence. DFT often gives a metal weak moments that the real one lacks, so this one's may not be real."]}, "run_times": {"this_property": ["Our DFT code, r²SCAN single point with electric field gradients, 2 runs (32 atoms, spin-polarised): 1.8 min (128 k-points) and 4.0 min (242 k-points) on 16 vCPUs (Intel Xeon).", "Our DFT code, r²SCAN single point (32 atoms, 648 k-points, spin-polarised): 8.8 min on 16 vCPUs (Intel Xeon).", "Together these used 3.9 vCPU-hours."]}}